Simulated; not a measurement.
{"formula": "SmBi2O4I", "space_group": "P4/mmm", "property": "infrared spectrum", "method": {"name": "r²SCAN, from the harmonic vibrations at Γ and the Born charges", "program": "our DFT code", "known_error": "In our tests of r²SCAN on 200 measured infrared and Raman lines of 41 crystals, half of the frequencies were within 1.6% and nine in ten within 7%, soft ones worst, but no intensity was compared with a measurement; none of those tests used our PAW files with 4f in the core."}, "notes": ["By symmetry, the optical modes are 2A1g + B1g + 3Eg, seen in Raman spectra alone; 3A2u + 4Eu, seen in infrared spectra alone; and B2u, seen in neither.", "Only a few kinds of bond are examined in naming a mode's motion, so it may also stretch others.", "The lines are at their harmonic, transverse frequencies. Stability away from Γ wasn't calculated. Intensities are areas, averaged over directions and for a mole of the formula as it's written. A relative one has the largest as 100, and is null where symmetry forbids the line. Brackets give the direction of the field that is absorbed. Only the main shares of the kinetic energy are given.", "The values leave out spin–orbit coupling.", "The remaining notes are on the crystal's structure and ground state.", "Sm is calculated as trivalent, with its 4f electrons held in the core, so their moment and levels are left out. Its PAW file is pslibrary's, regenerated with an added f projector that was set by agreement with VASP.", "Sm's empty 4f level may really lie below the conduction band, and narrow the gap.", "The gap in r²SCAN is typically 20 to 30% too narrow, by our tests.", "With spin–orbit coupling a gap in r²SCAN is usually too narrow, so it needn't be nearer the real one than the gap without.", "The ground state's values with spin–orbit coupling are our DFT code's without it, plus the changes that VASP finds in r²SCAN, since our DFT code can't add it with our PAW files that hold 4f electrons in the core."], "caution": "The crystal's structure or ground state is in some doubt; see the notes after the results.", "values": {"infrared_active_lines": 7, "strongest_line_cm-1": 257, "its_intensity_km_per_mol": 5198, "total_intensity_km_per_mol": 7830, "highest_polar_longitudinal_frequency_cm-1": 513, "lines": [{"frequency_cm-1": 54, "symmetry": "Eu (⊥ c)", "relative_intensity": 4, "raman_active": false, "kinetic_energy": "I 82%, Bi 15%"}, {"frequency_cm-1": 58, "symmetry": "Eg", "relative_intensity": null, "raman_active": true, "kinetic_energy": "Bi 97%"}, {"frequency_cm-1": 67, "symmetry": "A2u (∥ c)", "relative_intensity": 2, "raman_active": false, "kinetic_energy": "I 82%"}, {"frequency_cm-1": 105, "symmetry": "Eu (⊥ c)", "relative_intensity": 2, "raman_active": false, "kinetic_energy": "Sm 69%, Bi 27%"}, {"frequency_cm-1": 118, "symmetry": "A1g", "relative_intensity": null, "raman_active": true, "kinetic_energy": "Bi 96%"}, {"frequency_cm-1": 193, "symmetry": "A2u (∥ c)", "relative_intensity": 0, "raman_active": false, "kinetic_energy": "Sm 67%, Bi 32%"}, {"frequency_cm-1": 257, "symmetry": "Eu (⊥ c)", "relative_intensity": 100, "raman_active": false, "kinetic_energy": "O 88%", "motion": "stretches Bi–O"}, {"frequency_cm-1": 262, "symmetry": "Eg", "relative_intensity": null, "raman_active": true, "kinetic_energy": "O 97%", "motion": "stretches Bi–O"}, {"frequency_cm-1": 301, "symmetry": "B2u", "relative_intensity": null, "raman_active": false, "kinetic_energy": "O 100%"}, {"frequency_cm-1": 396, "symmetry": "A2u (∥ c)", "relative_intensity": 32, "raman_active": false, "kinetic_energy": "O 91%"}, {"frequency_cm-1": 413, "symmetry": "B1g", "relative_intensity": null, "raman_active": true, "kinetic_energy": "O 100%"}, {"frequency_cm-1": 432, "symmetry": "Eu (⊥ c)", "relative_intensity": 10, "raman_active": false, "kinetic_energy": "O 100%", "motion": "stretches Bi–O"}, {"frequency_cm-1": 443, "symmetry": "Eg", "relative_intensity": null, "raman_active": true, "kinetic_energy": "O 100%", "motion": "stretches Bi–O"}, {"frequency_cm-1": 523, "symmetry": "A1g", "relative_intensity": null, "raman_active": true, "kinetic_energy": "O 96%"}]}, "structure": {"cell": {"a": 3.951, "c": 9.713}, "sites": [["Sm", "1a", 0, 0, 0], ["Bi", "2h", 0.5, 0.5, 0.2569], ["O", "4i", 0, 0.5, 0.1466], ["I", "1b", 0, 0, 0.5]], "relaxed_in": "r²SCAN", "starting_structure": "a measured one from the Crystallography Open Database"}, "ground_state": {"method": "r²SCAN", "program": "our DFT code", "energy_above_hull_meV_per_atom": 0, "magnetic_order_without_4f_moments": "none"}, "notes_on_the_results": {"notes": ["The Born charges, as means over directions and each element's atoms, are 4.44 for Sm, 4.55 for Bi, −2.92 for O and −1.85 for I. A line's dipole needn't follow from the mean Born charges, since their principal values run from 3.78 to 5.75 for Sm, from 2.95 to 5.35 for Bi and from −4.08 to −2.25 for O.", "The remaining notes are on the crystal's structure and ground state.", "The ground state's band edges weren't searched for again with spin–orbit coupling, so its gap with that may be too wide."]}, "run_times": {"this_property": ["Our DFT code, r²SCAN DFPT Γ-point phonons, permittivity and Born charges with their ground state (8 atoms, 100 k-points, 400-point k-mesh for the field's response in a reduced basis, 864-point k-mesh for the sum of the electric susceptibility): 2.1 min on 16 vCPUs (AMD EPYC)."]}}